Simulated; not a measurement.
{"formula": "Ta5Rh", "space_group": "C2/m", "property": "orbital make-up of the electronic states", "method": {"name": "r²SCAN, with Löwdin's projections of the states", "program": "our DFT code", "known_error": "In our tests on 61 crystals, our DFT code and VASP agreed within 0.05 eV on a centre and 1 point on a share nine times in ten, but another choice of orbitals often changes a share by 10 to 60% of itself, and typically moves a centre by 0.1 eV, or by 0.3 for an early metal's d and 0.7 for a metal's p."}, "notes": ["Our DFT code projects the states on free atoms' orbitals, made orthogonal by Löwdin's method, and our own script averages over energy, so counts and shares are approximate.", "A shell's centre is the mean energy of the middle 80% of its filled states, over all its element's atoms, and its marks are the means around their 10% and 90% points. Its count includes its share of the bonds, so a formally empty shell has one too.", "Energies are from the Fermi level, and states are counted down to −12 eV, or −17 for Ta 5d. A shell may have gaps between its marks, so its centre is a mean and needn't be a level. Weight in a distant band can pull a mark far out, and the centre too.", "Densities of states are of both spins, and are converged to about 5%, except beside narrow peaks and in dips. Those at the Fermi level are averaged over about 0.1 eV, so beside a steep edge they take in its tail.", "The rest of the states lies in shells that aren't named, such as most elements' outer s, or in no orbital, as between the atoms. Most metals' empty p shells aren't projected on, so their neighbours' counts and shares take in part of that weight.", "These states are calculated without spin–orbit coupling, which would split Ta 5d."], "structure": {"cell": {"a": 10.27, "b": 3.301, "c": 6.435, "beta": 108.91}, "sites": [["Ta", "2a", 0, 0, 0], ["Ta", "4i", 0.3351, 0, 0.1692], ["Ta", "4i", 0.3347, 0, 0.6658], ["Rh", "2c", 0, 0, 0.5]], "relaxed_in": "r²SCAN", "starting_structure": "a calculated one from the Alexandria database"}, "values": {"filled_shells": {"Ta 5d": {"electrons_per_atom": 4.0, "centre_eV": -2.17, "lower_mark_eV": -4.4, "upper_mark_eV": -0.6}, "Rh 4d": {"electrons_per_atom": 8.2, "centre_eV": -3.38, "lower_mark_eV": -4.7, "upper_mark_eV": -1.5}}, "states_at_the_fermi_level_per_eV_per_atom": 0.55, "mean_states_per_eV_per_atom_in_ranges_from_the_fermi_level": {"−1.5 to 0 eV": 1.06, "−0.3 to 0 eV": 0.58, "0 to 0.3 eV": 0.53, "0 to 1.5 eV": 0.77}, "shares_at_the_fermi_level_percent": {"Ta 5d": 73, "Rh 4d": 8, "the rest": 18}, "states_at_the_fermi_level_per_eV_per_atom_of_its_element": {"Ta 5d": 0.49, "Rh 4d": 0.27}}, "ground_state": {"method": "r²SCAN", "program": "our DFT code", "energy_above_hull_meV_per_atom": 0, "magnetic_order": "none"}, "notes_on_the_results": {"notes": ["Within 1.5 eV of the Fermi level the density of states, per eV and atom and averaged over about 0.1 eV, is highest (1.36) at −0.80 eV. Within 1.5 eV of the Fermi level it is lowest (0.52) at +0.15 eV."]}, "run_times": {"this_property": ["Our DFT code, r²SCAN single point with density of states (6 atoms, 726 k-points, 4,851-point k-mesh for the density of states): 26 s on 16 vCPUs (AMD EPYC)."]}}